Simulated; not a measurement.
{"formula": "CoNiRh", "space_group": "I4mm", "property": "band gap", "method": {"name": "HSE06, without phonons or spin–orbit coupling", "program": "dft", "known_error": "In our tests HSE06 closed several narrow gaps, of up to 0.3 eV, and an optical one of 0.75 eV. A zero can also be false where the real crystal has a lower symmetry."}, "notes": ["The remaining notes are on the crystal's structure and ground state.", "r²SCAN puts the magnetic metals Cr, Fe and Co too low in energy beside many of their compounds, so one that has been made can seem unstable, most of all where that element is among its competing phases.", "r²SCAN can give a metal moments that are too large, or that the real one lacks, and can choose the wrong order."], "caution": "The crystal's structure or ground state is in some doubt; see the notes after the results.", "values": {"band_gap_eV": 0.0}, "structure": {"cell": {"a": 2.607, "c": 10.539}, "sites": [["Co", "2a", 0, 0, 0], ["Ni", "2a", 0, 0, 0.3451], ["Rh", "2a", 0, 0, 0.6697]], "relaxed_in": "r²SCAN", "starting_structure": "a calculated one from the Alexandria database"}, "ground_state": {"method": "r²SCAN", "program": "dft", "energy_above_hull_meV_per_atom": 45, "band_gap_eV": 0.0, "magnetic_order": "ferromagnetic"}, "notes_on_the_results": {"notes": ["Neither spin has a gap at the Fermi level in HSE06.", "The remaining notes are on the crystal's structure and ground state.", "The ground state leaves out spin–orbit coupling, which is strong on Rh, and can change or remove the moments, and with them the order and any gap."]}, "run_times": {"this_property": ["HSE06 single point with band energies (3 atoms, 512 k-points, bands at 4 k-points, spin-polarised): 14 s on 16 vCPUs (AMD EPYC).", "HSE06 single point (3 atoms, 512 k-points, spin-polarised): 11 s on 16 vCPUs (AMD EPYC).", "Together these used 6.7 vCPU-minutes."]}}